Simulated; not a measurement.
{"formula": "Cu4Au3Al4", "space_group": "I4/mmm", "property": "Mössbauer parameters", "of": {"nucleus": "197Au"}, "method": {"name": "r²SCAN", "program": "dft", "known_error": "Those of linear gold(I) were 11 to 38% too small, and those of square-planar gold(III) up to 1.9 mm/s off, most of all where the measured one is near zero."}, "notes": ["Spin–orbit coupling is left out, which can move the gradients at and beside Au. In our tests it moved some heavy elements' by next to nothing, and Bi's in Bi₂Se₃ by over half.", "The line was fitted to shifts from −1.47 to +2.45 mm/s, so one outside that range may be further off."], "structure": {"cell": {"a": 3.211, "c": 30.159}, "sites": [["Cu", "4e", 0, 0, 0.0904], ["Cu", "4e", 0, 0, 0.27], ["Au", "2a", 0, 0, 0], ["Au", "4e", 0, 0, 0.3601], ["Al", "4e", 0, 0, 0.1866], ["Al", "4e", 0, 0, 0.449]], "relaxed_in": "r²SCAN", "starting_structure": "a calculated one from the Alexandria database"}, "values": {"sites": {"Au1": {"isomer_shift_mm_per_s": null, "quadrupole_splitting_mm_per_s": -2.86, "Vzz_1e21_V_per_m2": -27.0, "asymmetry": 0, "Vzz_axis": "along c (towards a neighbouring Cu)"}, "Au2": {"isomer_shift_mm_per_s": null, "quadrupole_splitting_mm_per_s": -2.22, "Vzz_1e21_V_per_m2": -20.9, "asymmetry": 0, "Vzz_axis": "along c (along its bonds to Al and Cu)"}}}, "ground_state": {"method": "r²SCAN", "program": "dft", "energy_above_hull_meV_per_atom": 44, "magnetic_order": "none"}, "notes_on_the_results": {"notes": ["The parameters are for atoms at rest. Velocities are for the γ ray of 77.3 keV. The splitting has the sign of eQVzz, for the ground level's tabulated quadrupole moment Q of +547 mb (Stone, IAEA, INDC(NDS)-0833, 2021). A site's number counts its element's sites in the structure's order.", "At Au1 the isomer shift comes out as +3.71 mm/s.", "At Au2 the isomer shift comes out as +2.97 mm/s.", "By Löwdin's projections in the DFT code, Au1's d orbitals hold 9.57 electrons, and dxy + dx²−y² − (dxz + dyz)/2 − dz² is +0.01, with z along the axis of Vzz; Au2's d orbitals hold 9.62 electrons, and dxy + dx²−y² − (dxz + dyz)/2 − dz² is +0.03, with z along the axis of Vzz. These counts move charge from anions to cations, so they compare only between sites with like neighbours, and to about 0.03 electron. A positive imbalance makes Vzz more positive, but uneven p orbitals, which aren't counted, often outweigh it.", "The isomer shift is against a source in Pt, from the density at the nucleus by a straight line that is fitted to the measured shifts of 12 sites. It misses those by nearly a fifth of their range, so the shift isn't given as a value."]}, "run_times": {"this_property": ["r²SCAN single point with electric field gradients (11 atoms, 1,323 k-points): 77 s on 4 vCPUs (Intel Xeon).", "r²SCAN single point with electric field gradients on a coarser k-mesh as a check (11 atoms, 675 k-points): 24 s on 4 vCPUs (Intel Xeon).", "r²SCAN single point (11 atoms, 675 k-points): 25 s on 4 vCPUs (AMD EPYC).", "Together these used 8.4 vCPU-minutes."]}}